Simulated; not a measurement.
{"property": "migration barrier of a dopant or an impurity", "host": "HfO2", "host_structure": "monoclinic", "guest": "Cu", "defect": "interstitial Cu", "charge": 2, "unpaired_electrons": 1, "choice_of_charge": "A rough first look in r²SCAN tried the charges +2, +1 and 0. This one was taken as the lowest of those over part of the gap. It needn't be the stable one at a given Fermi level.", "definition": "The highest point of the lowest path that was found on which the guest can travel without end in at least one direction, counted from the defect's lowest form (a form is a relaxed local minimum), at a fixed charge and spin. As for diffusion in equilibrium, the path needn't pass through that form, though a guest that starts there has to get out of it first. The guest may take a host atom's site while that atom stays beside it (within 3.3 Å for the lowest form, unless the path has a lower one, and about 4.7 Å on the way, or 0.3 Å more in the larger cell). It leaves out the energy to form the defect, and any trapping at others.", "method": "Plane-wave PAW DFT in our DFT code, on the host's r²SCAN lattice, with the supercell fixed and all atoms free. Forms were relaxed from many starts and joined by climbing-image elastic bands, in r²SCAN at 420 eV, in 96 sites with one mean-value k-point. The search then went on from its low forms and hops in 240 sites with the Γ point. In all it took 113 relaxations and 56 bands in r²SCAN. r²SCAN's barrier is from single points on the deciding structures, at 520 eV with one mean-value k-point. HSE06's adds to each of those the change from r²SCAN to HSE06 in the 96-site cell, where both relaxed the forms and the bands. HSE06 had no search of its own. The number of unpaired electrons was held, and a path on which it changes could be lower. A charged cell has a uniform background, and no correction, which would nearly cancel in a barrier. There is no zero-point, thermal, spin–orbit or added dispersion term.", "known_errors": "Against measured barriers of interstitials, r²SCAN missed 13 in covalent semiconductors, mostly silicon, by 0.11 eV on average (at worst 0.75 too low); 5 of H, Li and He in TiO₂, SnO₂ and In₂O₃ by 0.42 eV on average (at worst 1.15 too low); and 10 loosely measured ones, most in nitrides, by 0.43 eV on average (at worst 1.15 too low). HSE06 did about as well. None was of a halogen or in HfO₂, ZrO₂ or Al₂O₃, and a measured barrier can include trapping or be along a harder direction. The search can miss a lower form or path. A second one, with other random starts and twice the effort, moved 3 of 97 barriers by over 0.1 eV. VASP, on the same structures, came within 0.02 eV of 18 r²SCAN barriers of closed-shell defects in hosts with a gap, on average, and 0.11 at worst.", "migration_barrier_eV": {"r2SCAN": 3.16, "HSE06": 3.15}, "r2SCAN_barrier_is_for_travel": "in all three dimensions, to within about 0.05 eV", "directions": {"about": "These are r²SCAN's as relaxed, and those by extent count from form A. Directions and planes are in the conventional cell, and stand for their equivalents, which together may span more dimensions than one path does. All but the lowest had a lighter search, and so are upper bounds.", "r2SCAN_barriers_by_extent_of_travel_eV": {"along [1 0 1]": 3.16, "in all three dimensions": 3.17}}, "path": {"about": "Structures and energies here are r²SCAN's as relaxed, before the final single points, and energies count from form A. A letter stands for all of a form's copies by symmetry, and a hop may be taken either way. Up to five of the lowest forms are listed, with those on the path. Other atoms than those named may lie well off their sites.", "forms": {"A": {"r2SCAN_energy_eV": 0.0, "is": "Cu between the sites. Nearest to the guest are 4 O at 1.91 Å."}, "B": {"r2SCAN_energy_eV": 1.95, "is": "Cu between the sites, with a displaced Hf atom 2.7 Å from it. Nearest to the guest are 4 O at 1.80 to 2.09 Å."}, "C": {"r2SCAN_energy_eV": 2.42, "is": "Cu between the sites, with a displaced Hf atom 2.5 Å from it. Nearest to the guest are 3 O at 1.83 to 1.87 Å and 1 O at 2.09 Å."}, "D": {"r2SCAN_energy_eV": 2.65, "is": "Cu between the sites, with a displaced Hf atom 2.6 Å from it. Nearest to the guest are 4 O at 1.85 to 1.97 Å and 1 O at 2.31 Å."}}, "hops": [{"hop": 1, "between": ["D", "A"], "largest_moves": "Cu by 2.6 Å and Hf by 1.6 Å", "r2SCAN_energies_along_it_eV": [2.65, 2.98, 3.16, 2.2, 0.95, 0.58, 0.0], "is_the_highest": true, "its_moments_or_occupations_change_on_the_way": true}, {"hop": 2, "between": ["B", "D"], "largest_moves": "Cu by 1.7 Å", "r2SCAN_energies_along_it_eV": [1.95, 2.33, 3.05, 2.8, 2.65]}, {"hop": 3, "between": ["B", "A"], "largest_moves": "Cu by 2.6 Å and Hf by 1.6 Å", "r2SCAN_energies_along_it_eV": [1.95, 2.29, 3.0, 2.2, 1.04, 0.64, 0.0]}], "a_sequence_of_hops_that_repeats": [1, 2, 3], "at_the_highest_saddle": "Nearest to the guest are 4 O at 1.84 to 2.06 Å."}, "r2SCAN_as_relaxed_by_sites_in_the_supercell_eV": {"96": 3.22, "240": 3.16, "96, for the larger cell's form and saddle": 3.22}, "structures": {"about": "The cells are the host's r²SCAN ones. The atoms are those within 4.5 Å of the guest, in Å from it, as r²SCAN relaxed them. The saddle needn't lie beside the lowest form.", "space_group": "P2_1/c (14)", "conventional_cell_ang": [[5.114, 0.0, 0.0], [0.0, 5.182, 0.0], [-0.871, 0.0, 5.223]], "supercell_ang": [[-3.373, 10.363, -10.446], [3.373, 10.363, 10.446], [14.471, 0.0, 5.223]], "lowest_form": ["Cu 0.00 0.00 0.00", "O 0.50 1.65 -0.81", "O -0.50 -1.65 0.82", "O -0.01 -0.83 -1.72", "O 0.01 0.83 1.73", "Hf -1.91 -0.23 1.68", "Hf 1.91 0.22 -1.67", "O -2.32 1.23 0.15", "O 2.32 -1.24 -0.14", "Hf -1.29 -2.44 -1.09", "Hf 1.29 2.44 1.09", "O -2.83 -1.27 -0.06", "O 2.83 1.27 0.06", "Hf -1.26 2.83 -1.09", "Hf 1.26 -2.83 1.09", "O -1.86 1.33 -2.47", "O 1.86 -1.33 2.47", "O -0.47 3.43 0.81", "O 0.47 -3.44 -0.81", "O 0.98 0.87 -3.43", "O -0.97 -0.87 3.44", "Hf -3.46 0.21 -1.51", "Hf -0.79 -0.19 -3.70", "Hf 3.47 -0.21 1.51", "Hf 0.79 0.19 3.70", "O -2.32 -1.34 -2.69", "O 2.33 1.34 2.69", "O -2.79 1.32 2.77", "O 2.79 -1.32 -2.76", "O -3.34 -1.38 2.57", "O 3.34 1.38 -2.56"], "highest_saddle": ["Cu 0.00 0.00 0.00", "O 1.15 -1.15 -0.87", "O -1.19 0.95 1.10", "O -0.53 1.14 -1.61", "O 1.55 1.35 0.14", "O -1.54 -1.54 0.84", "Hf -0.12 2.67 -0.21", "O 0.70 -1.96 1.73", "Hf -0.46 -0.51 2.62", "O -1.06 -1.72 -1.84", "Hf -0.08 -2.78 -0.20", "Hf 0.33 -0.48 -2.84", "Hf 2.93 -0.04 -0.63", "Hf -3.02 -0.32 0.19", "O 1.20 0.63 2.78", "O 2.11 0.57 -2.50", "O 0.66 3.21 1.70", "Hf 2.38 2.13 2.02", "O -3.50 1.58 0.13", "O 3.48 -1.51 0.80", "O -3.06 0.61 -2.42", "O 1.67 -3.72 0.09", "Hf -2.74 2.23 2.05", "O -1.68 3.68 0.82", "O -1.60 1.08 3.68", "O 3.94 1.01 1.02", "Hf -1.91 2.03 -3.14", "O -1.25 3.61 -1.80", "O 1.11 4.05 -0.91", "O 1.55 -1.98 -3.51", "O -2.06 -1.64 3.44", "O -0.31 0.98 -4.21", "Hf 2.40 -3.07 2.01", "O -4.05 -1.34 -1.06", "O -1.16 -4.19 1.05"]}, "warnings_in_any_run_including_those_set_aside": {"cutoff_below_recommended": "The cutoff of 420 eV is below the recommended 500 eV.", "lost_moment": "An atom or the cell lost its initial magnetic moment.", "changed_spin": "The magnetic moment of an atom or the cell changed by 0.3 Bohr magnetons between two SCF runs.", "changed_orbitals": "An atom's p, d or f electrons moved to other orbitals or atoms between two SCF runs.", "neb_electronic_states": "The barrier may be based on energies from two different electronic states.", "neb_end_point": "The last end point is at least 1.922 eV higher than another geometry on the same side of the energy maximum, so the barrier from this end point is underestimated."}, "run_times": ["a first look at one charge, with several r²SCAN relaxations side by side, in our DFT code (97 atoms): 918 s on 16 vCPUs (AMD EPYC).", "a stretch of the search, which is many r²SCAN relaxations and elastic bands, in our DFT code, 7 runs (97 to 241 atoms): 736 to 6,873 s each on 16 vCPUs (AMD EPYC).", "r²SCAN single point, in our DFT code, 2 runs (97 atoms): 38 to 43 s each on 16 vCPUs (AMD EPYC).", "r²SCAN single point, at the higher cutoff and on the finer mesh, in our DFT code, 6 runs (241 atoms): 330 to 409 s each on 16 vCPUs (AMD EPYC).", "relaxations in r²SCAN and then in HSE06, in our DFT code (97 atoms): 356 s on 16 vCPUs (AMD EPYC).", "elastic bands in r²SCAN and then in HSE06, with their ends' relaxations, in our DFT code, 5 runs (97 atoms): 1,957 to 3,198 s each on 16 vCPUs (AMD EPYC).", "elastic bands in r²SCAN and then in HSE06, with their ends' relaxations, in our DFT code, 2 runs (97 atoms): 1,527 to 1,946 s each on 32 vCPUs (AMD EPYC).", "HSE06 single point, in our DFT code (97 atoms): 304 s on 16 vCPUs (AMD EPYC)."]}